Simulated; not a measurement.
{"formula": "ScCo2Sn", "space_group": "P6_3/mmc", "property": "Bader charges", "method": {"name": "r²SCAN, with Bader's analysis of the density", "program": "our DFT code", "known_error": "In our tests on over 100 crystals, our DFT code's and VASP's mean charges of an element differed by 0.01 e in the median, and by about 0.3 e at most, in perchlorates, where our DFT code's match a calculation with all the electrons."}, "notes": ["A Bader charge is not an oxidation state: in a salt it's usually smaller, and in an alloy it also counts how the atoms share the space.", "Our own script averages the atoms' charges, and gives any maximum of the density on a bond between two like atoms of a non-metal or metalloid to those atoms.", "Electrons between the atoms, as in an electride, count as an atom's unless the density has a maximum there.", "The values leave out spin–orbit coupling.", "The remaining notes are on the crystal's structure and ground state.", "r²SCAN puts the magnetic metals Cr, Fe and Co too low in energy beside many of their compounds, so one that has been made can seem unstable, most of all where that element is among its competing phases.", "r²SCAN can give a metal moments that are too large, or that the real one lacks, and can choose the wrong order."], "caution": "The crystal's structure or ground state is in some doubt; see the notes after the results.", "structure": {"cell": {"a": 4.393, "c": 7.506}, "sites": [["Sc", "2a", 0, 0, 0], ["Co", "4f", "1/3", "2/3", 0.6003], ["Sn", "2c", "1/3", "2/3", 0.25]], "relaxed_in": "r²SCAN", "starting_structure": "a calculated one from the Open Quantum Materials Database"}, "values": {"mean_charges_e": {"Sc": 1.47, "Co": -0.61, "Sn": -0.25}, "mean_basin_volumes_Å3": {"Sc": 10.8, "Co": 15.2, "Sn": 21.5}}, "ground_state": {"method": "r²SCAN", "program": "our DFT code", "energy_above_hull_meV_per_atom": 58, "magnetic_order": "antiferromagnetic"}, "notes_on_the_results": {"notes": ["The remaining notes are on the crystal's structure and ground state.", "The crystal lies 58 meV per atom above another structure of this formula, a measured one (COD 1524743) in space group Fm-3m.", "In its magnetic order, a distortion strains the crystal by up to 0.7% and shifts atoms by up to 0.03 Å, which is averaged out in the structure that is given."]}, "run_times": {"this_property": ["Our DFT code, r²SCAN single point with Bader charges (16 atoms, 350 k-points, spin-polarised): 49 s on 16 vCPUs (Intel Xeon)."]}}